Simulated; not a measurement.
{"formula": "Ba3La3YTe8", "space_group": "R-3m", "property": "plasma frequency and Fermi velocity", "method": {"name": "r²SCAN+rVV10", "program": "The DFT code and BoltzTraP2 26.3.1", "known_error": "In our tests on 28 metals, its plasma frequencies missed the measured ones by 13% in the median and were mostly too high, most of all in the magnets Fe and FeSn, at 1.7 and 2.6 times the measured."}, "notes": ["BoltzTraP2 interpolated the bands from 288 irreducible k-points. The sums over the Fermi surface are at 300 K, without spin–orbit coupling. The plasma frequency is Drude's, unscreened. All electrons are taken to have one mean free path λ, which isn't calculated. Correlations that make electrons heavier are left out."], "values": {"plasma_frequency_eV": 2.59, "rms_fermi_velocity_1e5_m_per_s": 5.5, "resistivity_times_mean_free_path_1e-16_ohm_m2": 40.5, "lowest_plasma_frequency_eV": 2.57, "highest_plasma_frequency_eV": 2.6, "resistivity_times_mean_free_path_along_best_axis_1e-16_ohm_m2": 40.2, "resistivity_times_mean_free_path_along_worst_axis_1e-16_ohm_m2": 40.6}, "structure": {"cell": {"a": 9.25, "c": 23.929}, "sites": [["Ba", "9d", 0.5, 0, 0.5], ["La", "9e", 0.5, 0, 0], ["Y", "3a", 0, 0, 0], ["Te", "6c", 0, 0, 0.2563], ["Te", "18h", 0.1622, 0.8378, 0.074]], "relaxed_in": "r²SCAN+rVV10", "starting_structure": "a calculated one from the Alexandria database"}, "ground_state": {"method": "r²SCAN+rVV10", "program": "dft", "energy_above_hull_meV_per_atom": 41, "magnetic_order": "none"}, "notes_on_the_results": {"notes": ["The plasma frequency is 2.60 eV in the ab plane and 2.57 along c, with a root mean square of 2.59. On their own k-mesh, these sums have 0.33 states per eV and atom at the Fermi level.", "The resistivity times λ is 40.6 × 10⁻¹⁶ Ω m² in the ab plane and 40.2 along c, with a harmonic mean of 40.5.", "The remaining notes are on the crystal's structure and ground state.", "The ground state's Fermi level lies about 0.7 eV above a gap of about 1.3 eV, with 2 electrons between them for every 15 atoms."]}, "run_times": {"this_property": ["r²SCAN+rVV10 single point with band energies, 7 runs (15 atoms, 108 k-points): from 15 s (bands at 19 k-points) to 76 s (bands at 320 k-points) on 16 vCPUs, summing to 5.5 min.", "BoltzTraP2, band interpolation and Boltzmann transport, 4 runs (15 atoms, 4 bands): from 2 s (19 irreducible k-points) to 3 s (288 irreducible k-points) on 4 vCPUs (AMD EPYC), summing to 10 s.", "Together these used 88 vCPU-minutes."]}}